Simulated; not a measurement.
{"formula": "Bi2Se3", "space_group": "R-3m", "property": "lattice thermal conductivity", "of": {"temperature_K": 600}, "method": {"name": "the phonons' Boltzmann equation with three-phonon, four-phonon and isotope scattering, and wave-like tunnelling between branches, on forces from r²SCAN+rVV10", "program": "The DFT code, phono3py 4.13 and FourPhonon 1.3, with our own scripts for the force constants", "known_error": "In our tests near 300 K, some in PBEsol, crystals that were too anharmonic for this method or had imaginary modes came out at 0.3 to 4 times the measured value."}, "notes": ["Wavevectors q are in the reciprocal axes of the conventional cell.", "The vibrations are calculated without spin–orbit coupling, which can shift them with such heavy atoms.", "The remaining notes are on the crystal's structure and ground state.", "Without spin–orbit coupling, the gap in r²SCAN+rVV10 of a compound of Pb, Bi or Po can be far wider than the real one, as it is in PbTe and Bi₂Te₃.", "With spin–orbit coupling a gap in r²SCAN+rVV10 is usually too narrow, so it needn't be nearer the real one than the gap without."], "caution": "Some of these results are doubtful; see the notes after them.", "structure": {"cell": {"a": 4.144, "c": 29.347}, "sites": [["Bi", "6c", 0, 0, 0.3992], ["Se", "3a", 0, 0, 0], ["Se", "6c", 0, 0, 0.2145]], "relaxed_in": "r²SCAN+rVV10", "starting_structure": "a measured one from the Crystallography Open Database"}, "values": {"conductivity_W_per_m_K": null}, "measured": ["The measured thermal conductivity of the lattice is about 1.63 W/(m K), in the basal plane, the lattice's part, at room temperature, on a bulk sample (quoted by Paulatto et al., arXiv:1912.06440, 2019).", "Defects scatter too, so a real sample's value tends to lie below a perfect crystal's."], "ground_state": {"method": "r²SCAN+rVV10", "program": "dft", "energy_above_hull_meV_per_atom": 0, "magnetic_order": "none"}, "notes_on_the_results": {"notes": ["The conductivity isn't settled, since at 600 K the calculated widths of its phonons are on average 8.1% of their frequencies, and we trust this perturbation theory only up to 8%. The fitted force constants give no imaginary phonon.", "The solution itself came to 1.08 W/(m K), as a mean over directions. That and the figures below may be far off, and count as no values. In our tests, crystals that were too anharmonic mostly came out at 0.4 to 0.9 times their measured conductivities, but CuI at 4 times. The force constants were fitted to the forces in 114 randomly displaced supercells, with Born charges found by perturbation theory with r²SCAN.", "By direction, the solution came to 1.38 W/(m K) in the plane of a and b, and 0.47 along c. The lowest isn't settled, since much of it is tunnelling between modes, which this method overestimates across weakly bound layers or chains.", "The heat capacity is 1.42 MJ/(m³ K). In displacements as large as classical thermal motion's, the cubic forces are 28% of the harmonic ones. The strongest bonds set that figure, which says little of a loosely held atom. Over all the modes, most of which carry little heat, the phonons' widths are on average 8.1% of their frequencies. Four-phonon collisions make 11% of the scattering of those that carry the heat.", "Half of the heat is carried by phonons below 27 cm⁻¹, and nine tenths below 96, in a spectrum that reaches 182. Half is carried by free paths of over 17 nm, in modes that hold 1.1% of the heat capacity. Half is carried by phonons that are faster than 1.5 km/s, and half by those that live longer than 11 ps. These medians follow whichever modes still carry the heat, so more scattering can raise them.", "By frequency, in steps of 20 cm⁻¹ from zero, the shares of the heat are 37, 35, 10, 6, 3, 4 and 2%, with 4% above 140. By branch, counted from the lowest at each wavevector, the first 6 carry 30, 22, 25, 5, 4 and 3%, and the other 9 together 11%.", "These are the 8 modes with the largest shares of the heat on this mesh of 2,601 wavevectors, each with its number of equivalent wavevectors, its frequency, speed and lifetime, and their joint share: branch 3 at q = (1/17, 0, 0), ×6, 18 cm⁻¹, 3.3 km/s, 24 ps, 4.0%; branch 3 at q = (1/17, 0, 1/3), ×6, 18 cm⁻¹, 2.8 km/s, 37 ps, 3.5%; branch 3 at q = (0, 0, 1/3), ×2, 8 cm⁻¹, 2.1 km/s, 180 ps, 2.6%; branch 1 at q = (1/17, 0, 0), ×6, 8 cm⁻¹, 1.7 km/s, 60 ps, 2.5%; branch 2 at q = (1/17, 0, 0), ×6, 11 cm⁻¹, 2.0 km/s, 43 ps, 2.5%; branch 2 at q = (0, 1/17, 1/3), ×6, 9 cm⁻¹, 1.7 km/s, 72 ps, 2.4%; branch 3 at q = (0, 1/17, 1/3), ×6, 22 cm⁻¹, 3.1 km/s, 16 ps, 1.8%; branch 1 at q = (0, 1/17, 1/3), ×6, 8 cm⁻¹, 1.2 km/s, 94 ps, 1.7%. The modes nearest Γ also stand for the longer waves that the mesh misses, so their shares, and those of the lowest frequencies, depend on the mesh.", "It would be 11% higher without four-phonon scattering, the same with one isotope of each element, and 2% lower by relaxation times, which treat every collision as resisting the flow. Tunnelling between modes gives 17% of it, or 0.18 W/(m K), which is left out of the shares of the heat above. Tunnelling isn't calculated again for any figure in grains, with one isotope or without four-phonon scattering. Our own correction for the longest sound waves, which phono3py's mesh samples poorly, gives 8% of the conductivity. In grains of 100 nm, whose walls scatter every phonon, it is 0.87 W/(m K), or 81% as much.", "At 600 K its phonons are strongly damped. Heat then also shifts their frequencies, which is left out, and can change the value by a third or more.", "A separate calculation of its harmonic spectrum, by frozen waves, found no imaginary mode at its own wavevectors."]}, "run_times": {"this_property": ["Drawing of randomly displaced supercells: 1 s on 4 vCPUs (AMD EPYC).", "r²SCAN+rVV10 single point, 70 runs: from 17 s (25 atoms, 12 k-points) to 94 s (30 atoms, 36 k-points) on 16 vCPUs, summing to 47 min.", "r²SCAN+rVV10 single point, 48 runs: from 38 s (20 atoms, 12 k-points) to 98 s (25 atoms, 8 k-points) on 4 vCPUs, summing to 58 min.", "r²SCAN DFPT permittivity and Born charges with their ground state (5 atoms, 338 k-points, 3,136-point k-mesh for the field's response in a reduced basis): 23 min on 16 vCPUs (Intel Xeon).", "phono3py and FourPhonon, phonon Boltzmann transport with three-phonon scattering and randomly sampled four-phonon processes, after a fit of force constants to given forces (5 atoms, 2,601 three-phonon q-points): 3.4 min on 16 vCPUs (AMD EPYC).", "Together these used 23 vCPU-hours."]}}